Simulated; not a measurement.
{"formula": "Ti6CP2", "space_group": "P-62m", "property": "Bader charges", "method": {"name": "r²SCAN, with Bader's analysis of the density", "program": "our DFT code", "known_error": "In our tests on over 100 crystals, our DFT code's and VASP's mean charges of an element differed by 0.01 e in the median, and by about 0.3 e at most, in perchlorates, where our DFT code's match a calculation with all the electrons."}, "notes": ["Sites are numbered by element in the order of the structure's list, and are given only where an element's atoms differ by 0.05 e or more.", "A Bader charge is not an oxidation state: in a salt it's usually smaller, and in an alloy it also counts how the atoms share the space.", "Our own script averages the atoms' charges, and gives any maximum of the density on a bond between two like atoms of a non-metal or metalloid to those atoms.", "Electrons between the atoms, as in an electride, count as an atom's unless the density has a maximum there."], "structure": {"cell": {"a": 6.504, "c": 3.323}, "sites": [["Ti", "3f", 0.4019, 0, 0], ["Ti", "3g", 0.7616, 0, 0.5], ["C", "1a", 0, 0, 0], ["P", "2d", "1/3", "2/3", 0.5]], "relaxed_in": "r²SCAN", "starting_structure": "a calculated one from the Open Quantum Materials Database"}, "values": {"mean_charges_e": {"Ti": 1.04, "C": -2.09, "P": -2.08}, "charges_of_unlike_sites_e": {"Ti1": 1.08, "Ti2": 1.01}, "mean_basin_volumes_Å3": {"Ti": 11.1, "C": 13.8, "P": 20.8}}, "ground_state": {"method": "r²SCAN", "program": "our DFT code", "energy_above_hull_meV_per_atom": 75, "magnetic_order": "none"}, "run_times": {"this_property": ["Our DFT code, r²SCAN single point with Bader charges (9 atoms, 960 k-points): 28 s on 4 vCPUs (Intel Xeon)."]}}